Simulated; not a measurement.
{"formula": "C11H9NO4", "space_group": "P-1", "property": "spin–orbit splittings at the band edges", "method": {"name": "r²SCAN with spin–orbit coupling", "program": "dft", "known_error": "In our tests on 11 semiconductors with no atom heavier than tellurium, r²SCAN's split-off energies were typically 5% under the measured ones (in Carrier and Wei, arXiv:cond-mat/0403409), while its gaps are usually too narrow, and its spin splittings have had only one test against measurement (Sakano et al., arXiv:1205.3005)."}, "notes": ["The bands, and so the gap, were made self-consistent with spin–orbit coupling, with no atom moved.", "The crystal has an inversion, which with time reversal keeps every level twofold, so no band's spins are split.", "Coordinates of k are in the reciprocal axes of the conventional cell.", "The remaining notes are on the crystal's structure and ground state.", "In a crystal of molecules, the gap in r²SCAN+rVV10 was typically 35 to 45% narrower than by G₀W₀ in our tests."], "values": {"r²SCAN_gap_without_the_coupling_eV": 2.35, "r²SCAN_gap_with_the_coupling_eV": 2.35, "valence_top_at": "zone-boundary point k = (0.5, 0, 0)", "conduction_bottom_at": "zone-boundary point k = (0.5, 0, 0)", "valence_spin_splitting_meV": 0, "valence_spin_splitting_coefficient_α_eV_Å": 0, "conduction_spin_splitting_meV": 0, "conduction_spin_splitting_coefficient_α_eV_Å": 0}, "structure": {"cell": {"a": 5.333, "b": 9.663, "c": 9.537, "alpha": 73.06, "beta": 77.23, "gamma": 81.7}, "sites": [["C", "2i", 0.0226, 0.1249, 0.2519], ["C", "2i", 0.0557, 0.373, 0.7994], ["C", "2i", 0.0406, 0.863, 0.2646], ["C", "2i", 0.0568, 0.9891, 0.7839], ["C", "2i", 0.0844, 0.2167, 0.8023], ["C", "2i", 0.2069, 0.0926, 0.3414], ["C", "2i", 0.1967, 0.5774, 0.1148], ["C", "2i", 0.2228, 0.8338, 0.36], ["C", "2i", 0.2446, 0.1165, 0.8844], ["C", "2i", 0.3007, 0.949, 0.3956], ["C", "2i", 0.3396, 0.688, 0.4209], ["H", "2i", 0.0577, 0.7648, 0.7891], ["H", "2i", 0.0809, 0.4464, 0.6871], ["H", "2i", 0.2062, 0.3937, 0.8511], ["H", "2i", 0.2755, 0.1787, 0.3707], ["H", "2i", 0.3058, 0.8859, 0.9326], ["H", "2i", 0.3675, 0.1357, 0.9515], ["H", "2i", 0.3986, 0.4046, 0.0798], ["H", "2i", 0.4429, 0.9236, 0.4662], ["H", "2i", 0.4584, 0.4276, 0.4359], ["O", "2i", 0.2351, 0.4354, 0.1432], ["O", "2i", 0.3275, 0.5831, 0.3732], ["O", "2i", 0.3481, 0.6595, 0.0221], ["O", "2i", 0.4602, 0.675, 0.5314], ["N", "2i", 0.23, 0.9812, 0.873]], "relaxed_in": "r²SCAN+rVV10", "starting_structure": "a measured one from the Crystallography Open Database"}, "ground_state": {"method": "r²SCAN+rVV10", "program": "dft", "energy_above_hull_meV_per_atom": 176, "magnetic_order": "none"}, "notes_on_the_results": {"notes": ["Without the coupling, neither edge is a threefold level that lies clear of the other bands, so no split-off energy is given.", "The remaining notes are on the crystal's structure and ground state.", "Its volume ends 8% smaller than in the measured structure from which it began. The calculation leaves out thermal and zero-point expansion."]}, "run_times": {"this_property": ["r²SCAN single point, 2 runs (50 atoms): 7 s (24 k-points) and 18 s (96 k-points) on 16 vCPUs.", "r²SCAN single point with band energies, 2 runs (50 atoms, 24 k-points): 13 s (bands at 15 k-points) and 15 s (bands at 68 k-points) on 16 vCPUs (Intel Xeon).", "r²SCAN+SOC single point with band energies (50 atoms, 24 k-points, with a search for the band edges over many further k-points): 23 s on 16 vCPUs (Intel Xeon).", "Together these used 20 vCPU-minutes."]}}